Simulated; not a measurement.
{"material": "BiRe2O6", "space_group": "C2/c (15)", "method": "Plane-wave PAW DFT in our DFT code, on a perfect, fully ordered crystal, which may really be disordered, or stable only at another pressure or temperature. The main method, r²SCAN, relaxed it at 0 K within its space group, and searched its primitive cell for a lower electronic or magnetic state. Its Fermi surface is in r²SCAN, PBEsol, LAK (the meta-GGA of Lebeda, Aschebrock and Kümmel), HSE06 and r²SCAN with spin–orbit coupling, all from that structure and any moments, with no further search. Spin–orbit coupling is left out unless it's named. The interpolated bands were cut into sheets at a row of energies, for a thermal mean at 295 K, and Chambers's formula was summed over the electrons' semiclassical orbits on them, without magnetic breakdown. Except in any section on phonons, the scattering isn't calculated. Every state is assumed to have either the same mean free path λ or the same relaxation time, whose size then cancels from the weak-field Hall coefficient. In r²SCAN with spin–orbit coupling the sheets are the program's coarser ones, since the run with the usual ones failed. The Hall tensors for assumed scattering in r²SCAN, PBEsol, LAK, HSE06 and r²SCAN with spin–orbit coupling, at 295 and 0 K, and any bands' parts of them, come instead from further runs, in which our own code summed the weak-field limit of Chambers's formula over the sheets' triangles, with no orbits. Those sheets were cut at the usual accuracy.", "definitions": "The Hall tensor R is that of E = (R B) × J, and is negative for electrons. Its mean is a third of its trace. The Hall density is 1/|eR|, from that mean, and counts the carriers only for a single round pocket. ρλ is the resistivity times an equal path, and its mean is that of the mean conductivity. The Hall mobility is the size of the mean R over the mean resistivity, so in an anisotropic metal it mixes directions. It's left out where the anisotropy is extreme, or puts it above the mobility for every choice of axes. The ballistic conductance is per area of the named plane. x lies along a, y in the plane of a and b, and z at right angles to both.", "tests": "Our tests, as shares of a Hall tensor's largest component (or of 0.5e-10 m³/C, if that is more), for assumed scattering: in the main method, finer meshes and sheets moved about 4,000 metals' tensors at 0 K by a median 0.3%, about one in 100 by over 10%, and the worst by 56%. Our own sum over the triangles stands in for the orbits where the usual sheets failed, where ρλ differs over tenfold between directions, or where the tensors at 0 and 295 K lie very far apart. In PBEsol, VASP with BoltzTraP2 repeated 131 cells of up to 8 atoms within a median 2.5% for equal paths and 5% for equal times, though a tenth were over about 20% off, and the worst 73%. The finer settings moved the mean transverse magnetoresistance at 100 T nm by a median 0.3% of itself and up to 20%, where it's over 0.001%. HSE06's k-mesh is twice as coarse as the others', and neither it nor the phonons' meshes were tested.", "lab_check": "Our Hall coefficients missed their lab check, which was fixed beforehand for equal paths. In 15 nonmagnetic compounds at room temperature, two of them silicides and none an aluminide, the main method's differed from the measured ones by a median 59%, with one sign wrong, and 5 of 14 elements' signs were wrong too. For equal times the compounds' differed by 57%, with no sign wrong. With the phonons' own scattering they differed by 39%, with no sign wrong, in the 14 that gave a value. Most of the measurements are of films or were read off figures, and three doubtful ones were left out. Other studies of three of our worst misses, which we looked for only afterwards, differ from those used by up to tenfold and lie nearer to ours, so these figures may overstate our errors up to twofold.", "doubts": ["Some of these results are doubtful; see the notes after them."], "with_the_phonons'_scattering": "Its phonons weren't calculated, so its stability is unchecked too.", "Hall_coefficient_at_295_K_for_assumed_scattering_1e-10_m3_C": {"r²SCAN": {"equal_mean_free_paths": {"xx": -8.21, "xz": 0.067, "yy": -7.96, "zx": 2.01, "zz": -6.07, "mean": -7.41}, "equal_relaxation_times": {"xx": -8.3, "xz": -0.133, "yy": -5.03, "zx": 2.24, "zz": -3.61, "mean": -5.65}}, "PBEsol": {"equal_mean_free_paths": {"xx": -8.04, "xz": -0.123, "yy": -7.59, "zx": 0.971, "zz": -3.67, "mean": -6.43}, "equal_relaxation_times": {"xx": -8.15, "xz": -0.321, "yy": -4.91, "zx": 1.59, "zz": -1.4, "mean": -4.82}}, "LAK": {"equal_mean_free_paths": {"xx": -8.18, "xz": 0.114, "yy": -8.6, "zx": 2.31, "zz": -6.74, "mean": -7.84}, "equal_relaxation_times": {"xx": -8.34, "xz": -0.126, "yy": -5.21, "zx": 2.26, "zz": -3.73, "mean": -5.76}}, "HSE06": {"equal_mean_free_paths": {"xx": -8.22, "xz": 0.317, "yy": -9.18, "zx": 3.6, "zz": -10.0, "mean": -9.14}, "equal_relaxation_times": {"xx": -8.59, "xz": -0.144, "yy": -5.17, "zx": 2.63, "zz": -3.37, "mean": -5.71}}, "r²SCAN with spin–orbit coupling": {"equal_mean_free_paths": {"xx": -10.0, "xz": -0.021, "yy": 2.79, "zx": 2.5, "zz": -4.58, "mean": -3.93}, "equal_relaxation_times": {"xx": -9.9, "xz": -0.437, "yy": 2.38, "zx": 2.28, "zz": -0.847, "mean": -2.79}}}, "its_mean_for_equal_paths": {"sign": "All 5 methods with a value have it negative, though they share that assumption.", "range_across_methods_1e-10_m3_C": 5.21, "as_percent_of_their_mean_size": 75.0}, "from_that_mean": {"r²SCAN": {"sign": "as of electrons", "Hall_density_1e22_per_cm3": 0.842, "Hall_density_per_atom": 0.103, "Hall_mobility_for_each_nm_of_path_cm2_V_s": 2.48}, "PBEsol": {"sign": "as of electrons", "Hall_density_1e22_per_cm3": 0.97, "Hall_density_per_atom": 0.118, "Hall_mobility_for_each_nm_of_path_cm2_V_s": 2.17}, "LAK": {"sign": "as of electrons", "Hall_density_1e22_per_cm3": 0.796, "Hall_density_per_atom": 0.097, "Hall_mobility_for_each_nm_of_path_cm2_V_s": 2.59}, "HSE06": {"sign": "as of electrons", "Hall_density_1e22_per_cm3": 0.683, "Hall_density_per_atom": 0.0832, "Hall_mobility_for_each_nm_of_path_cm2_V_s": 2.96}, "r²SCAN with spin–orbit coupling": {"sign": "as of electrons", "Hall_density_1e22_per_cm3": 1.59, "Hall_density_per_atom": 0.193, "Hall_mobility_for_each_nm_of_path_cm2_V_s": 1.2}}, "by_band_in_r²SCAN_for_equal_paths": {"about": "The bands near the Fermi level, upwards in energy, but for those with next to no part. Two that a screw axis sticks together on a face of the zone count as one.", "bands": [{"percent_of_the_conductivity": 38.4, "part_of_the_mean_Hall_coefficient_1e-10_m3_C": 2.82}, {"percent_of_the_conductivity": 61.6, "part_of_the_mean_Hall_coefficient_1e-10_m3_C": -10.2}, {"percent_of_the_conductivity": 0.0, "part_of_the_mean_Hall_coefficient_1e-10_m3_C": -0.041}]}, "magnetoresistance": {"about": "The rise of the resistivity in a field, in % and to no finer than 0.001, for equal paths. It depends only on the field times the path. A mean is over fields and currents along x, y and z. These values have no lab check.", "transverse_mean": {"r²SCAN": {"100 T nm": 1.5, "1000 T nm": 47.0}, "PBEsol": {"100 T nm": 1.6, "1000 T nm": 49.0}, "LAK": {"100 T nm": 1.5, "1000 T nm": 47.0}, "HSE06": {"100 T nm": 1.5, "1000 T nm": 46.0}, "r²SCAN with spin–orbit coupling": {"100 T nm": 1.1, "1000 T nm": 47.0}}, "longitudinal_mean": {"r²SCAN": {"100 T nm": 0.69, "1000 T nm": 16.0}, "PBEsol": {"100 T nm": 0.75, "1000 T nm": 17.0}, "LAK": {"100 T nm": 0.68, "1000 T nm": 16.0}, "HSE06": {"100 T nm": 0.7, "1000 T nm": 15.0}, "r²SCAN with spin–orbit coupling": {"100 T nm": 0.48, "1000 T nm": 15.0}}, "in_r²SCAN_at_100_T_nm": {"field along x": {"current along x": 1.8, "current along y": 1.6, "current along z": 3.3}, "field along y": {"current along x": 1.2, "current along y": 0.12, "current along z": 0.93}, "field along z": {"current along x": 1.7, "current along y": 0.3, "current along z": 0.15}}}, "Fermi_surface": {"r²SCAN": {"rho_lambda_1e-16_ohm_m2": {"xx": 265.0, "xz": 13.2, "yy": 19.5, "zx": 13.2, "zz": 22.9, "mean": 29.9}, "mean_speed_1e5_m_s": 3.54, "ballistic_conductance_1e15_S_m2": {"(001)": 0.305, "(100)": 0.0749, "(010)": 0.331, "(110)": 0.317, "(101)": 0.285, "(011)": 0.31, "(111)": 0.301}}, "PBEsol": {"rho_lambda_1e-16_ohm_m2": {"xx": 216.0, "xz": 11.1, "yy": 19.7, "zx": 11.1, "zz": 22.5, "mean": 29.6}, "mean_speed_1e5_m_s": 3.49, "ballistic_conductance_1e15_S_m2": {"(001)": 0.31, "(100)": 0.0833, "(010)": 0.33, "(110)": 0.316, "(101)": 0.29, "(011)": 0.311, "(111)": 0.301}}, "LAK": {"rho_lambda_1e-16_ohm_m2": {"xx": 292.0, "xz": 14.0, "yy": 19.5, "zx": 14.0, "zz": 23.2, "mean": 30.3}, "mean_speed_1e5_m_s": 3.48, "ballistic_conductance_1e15_S_m2": {"(001)": 0.301, "(100)": 0.071, "(010)": 0.329, "(110)": 0.315, "(101)": 0.281, "(011)": 0.308, "(111)": 0.298}}, "HSE06": {"rho_lambda_1e-16_ohm_m2": {"xx": 354.0, "xz": 15.8, "yy": 20.0, "zx": 15.8, "zz": 23.3, "mean": 30.9}, "mean_speed_1e5_m_s": 4.34, "ballistic_conductance_1e15_S_m2": {"(001)": 0.296, "(100)": 0.0639, "(010)": 0.322, "(110)": 0.308, "(101)": 0.277, "(011)": 0.302, "(111)": 0.293}}, "r²SCAN with spin–orbit coupling": {"rho_lambda_1e-16_ohm_m2": {"xx": 212.0, "xz": 13.6, "yy": 20.2, "zx": 13.6, "zz": 27.6, "mean": 32.7}, "mean_speed_1e5_m_s": 2.95, "ballistic_conductance_1e15_S_m2": {"(001)": 0.262, "(100)": 0.0799, "(010)": 0.313, "(110)": 0.299, "(101)": 0.244, "(011)": 0.285, "(111)": 0.276}}}, "at_0_K": {"Hall_coefficient_1e-10_m3_C": {"r²SCAN": {"equal_mean_free_paths": {"xx": -8.91, "xz": 0.017, "yy": -7.92, "zx": 1.32, "zz": -6.97, "mean": -7.93}, "equal_relaxation_times": {"xx": -8.35, "xz": -0.038, "yy": -5.14, "zx": 2.6, "zz": -4.78, "mean": -6.09}}}, "largest_change_of_a_component_with_finer_meshes_and_sheets_in_r²SCAN": {"equal_mean_free_paths": {"1e-10_m3_C": 0.023, "percent_of_the_largest_component": 0.3}, "equal_relaxation_times": {"1e-10_m3_C": 0.012, "percent_of_the_largest_component": 0.1}}}, "copper_calculated_likewise": {"Hall_coefficient_at_295_K_1e-10_m3_C": {"with_the_phonons'_scattering": {"r²SCAN": -0.399, "PBEsol": -0.389, "RPBE": -0.477}, "equal_mean_free_paths": {"r²SCAN": -0.357, "PBEsol": -0.358, "LAK": -0.35, "HSE06": -0.375}, "equal_relaxation_times": {"r²SCAN": -0.452, "PBEsol": -0.453, "LAK": -0.444, "HSE06": -0.472}}, "transverse_magnetoresistance_at_100_T_nm_percent": {"r²SCAN": 0.027, "PBEsol": 0.027, "LAK": 0.027, "HSE06": 0.028}}, "structure_in_r²SCAN": {"conventional_cell": {"lengths_A": [16.0879, 4.9297, 5.5338], "angles_deg": [90.0, 92.3, 90.0]}, "primitive_vectors_A": [[8.0439, -2.4649, 0.0], [8.0439, 2.4649, 0.0], [-0.2221, 0.0, 5.5294]], "fractional_sites": [["Bi", 0.7759, 0.2241, 0.25], ["Bi", 0.2241, 0.7759, 0.75], ["Re", 0.9167, 0.4466, 0.8897], ["Re", 0.5534, 0.0833, 0.6103], ["Re", 0.0833, 0.5534, 0.1103], ["Re", 0.4466, 0.9167, 0.3897], ["O", 0.9749, 0.1669, 0.9175], ["O", 0.8331, 0.0251, 0.5825], ["O", 0.0251, 0.8331, 0.0825], ["O", 0.1669, 0.9749, 0.4175], ["O", 0.6659, 0.6135, 0.6139], ["O", 0.3865, 0.3341, 0.8861], ["O", 0.3341, 0.3865, 0.3861], ["O", 0.6135, 0.6659, 0.1139], ["O", 0.1958, 0.2356, 0.1694], ["O", 0.7644, 0.8042, 0.3306], ["O", 0.8042, 0.7644, 0.8306], ["O", 0.2356, 0.1958, 0.6694]]}, "notes_on_the_results": {"doubts": ["In HSE06 the program warned of a possible lower state, with a gap or unpaired spins, though true metals can get that warning too. None was searched for.", "In r²SCAN its ρλ differs 14-fold between directions, so a polycrystal's Hall coefficient can lie far from this mean."]}, "run_times": ["r²SCAN relaxation of the crystal, with a search for lower electronic states, in our DFT code (18 atoms): 1,220 s on 32 vCPUs (Intel Xeon).", "r²SCAN Fermi sheets at 295 K, with their orbits in a magnetic field, in our DFT code (18 atoms): 477 s on 16 vCPUs (Intel Xeon).", "r²SCAN Fermi sheets at 0 K, with their orbits in a magnetic field, in our DFT code, 2 runs (18 atoms): 73 to 404 s each on 16 vCPUs (AMD EPYC, Intel Xeon).", "PBEsol Fermi sheets at 295 K, with their orbits in a magnetic field, in our DFT code (18 atoms): 326 s on 16 vCPUs (Intel Xeon).", "LAK Fermi sheets at 295 K, with their orbits in a magnetic field, in our DFT code (18 atoms): 507 s on 16 vCPUs (Intel Xeon).", "HSE06 Fermi sheets at 295 K, with their orbits in a magnetic field, in our DFT code (18 atoms): 1,450 s on 16 vCPUs (Intel Xeon).", "r²SCAN with spin–orbit coupling Fermi sheets at 295 K, with their orbits in a magnetic field, in our DFT code, in which at least one calculation stopped for want of memory, 2 runs: 331 to 357 s each on 16 vCPUs (Intel Xeon).", "r²SCAN with spin–orbit coupling Fermi sheets at 295 K, with their orbits in a magnetic field, in our DFT code (18 atoms): 206 s on 32 vCPUs (Intel Xeon).", "r²SCAN Fermi sheets at 295 K, for the sum over their triangles, in our DFT code (18 atoms): 866 s on 16 vCPUs (Intel Xeon).", "PBEsol Fermi sheets at 295 K, for the sum over their triangles, in our DFT code (18 atoms): 210 s on 16 vCPUs (AMD EPYC).", "LAK Fermi sheets at 295 K, for the sum over their triangles, in our DFT code (18 atoms): 211 s on 16 vCPUs (AMD EPYC).", "HSE06 Fermi sheets at 295 K, for the sum over their triangles, in our DFT code (18 atoms): 1,527 s on 16 vCPUs (AMD EPYC).", "r²SCAN with spin–orbit coupling Fermi sheets at 295 K, for the sum over their triangles, in our DFT code, in which at least one calculation stopped for want of memory: 226 s on 16 vCPUs (AMD EPYC).", "r²SCAN with spin–orbit coupling Fermi sheets at 295 K, for the sum over their triangles, in our DFT code (18 atoms): 1,331 s on 32 vCPUs (Intel Xeon).", "r²SCAN Fermi sheets at 0 K, for the sum over their triangles, in our DFT code (18 atoms): 180 s on 16 vCPUs (AMD EPYC)."]}